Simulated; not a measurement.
{"formula": "Ag2ZnSiSe4", "space_group": "I-4", "property": "piezoelectric response", "method": {"name": "r²SCAN, from the Berry phases and stresses of strained cells, the Born charges and the vibrations at Γ, at 0 K", "program": "dft", "known_error": "In our tests of r²SCAN on three crystals like wurtzite, d₃₃ was 2 to 20% from the measured one, and a soft crystal's coefficients, or those whose electrons' and atoms' parts largely cancel, can be much further off."}, "notes": ["The coefficients are the independent ones of one domain, in Voigt's notation, with x along a and y in the plane of a and b. e is for a held strain, and d for a free crystal.", "The remaining notes are on the crystal's structure and ground state.", "r²SCAN puts Cu's and Ag's filled d levels too high, so such a compound's gap is typically 0.6 to 1.1 eV too narrow, and can close."], "caution": "Some of these results are doubtful; see the notes after them.", "structure": {"cell": {"a": 5.981, "c": 10.79}, "sites": [["Ag", "2a", 0, 0, 0], ["Ag", "2c", 0, 0.5, 0.25], ["Zn", "2b", 0, 0, 0.5], ["Si", "2d", 0, 0.5, 0.75], ["Se", "8g", 0.2096, 0.2645, 0.6295]], "relaxed_in": "r²SCAN", "starting_structure": "a calculated one, made by putting other elements into a structure from the Materials Project or the Crystallography Open Database and relaxing it with the learned potential PET-OMat"}, "values": {"largest_longitudinal_e_C_per_m2": 0.28, "largest_longitudinal_d_pC_per_N": null, "largest_shear_d_pC_per_N": null, "size_of_hydrostatic_d_pC_per_N": 0.0, "largest_longitudinal_g_mV_m_per_N": 87.1, "largest_thickness_coupling_k2_percent": 1.0, "largest_shear_thickness_coupling_k2_percent": null, "largest_clamped_film_e31f_C_per_m2": 0.39, "largest_harvesting_figure_GPa": 1.7, "e_C_per_m2": {"e14": 0.33, "e15": -0.02, "e31": -0.04, "e36": 0.06}, "d_pC_per_N": null, "elastic_constants_GPa": {"C11": 77.4, "C12": 50.8, "C13": 50.4, "C33": 66.2, "C44": 17.4, "C66": 24.8, "C16": -0.2}}, "ground_state": {"method": "r²SCAN", "program": "dft", "energy_above_hull_meV_per_atom": 6, "magnetic_order": "none"}, "notes_on_the_results": {"notes": ["Strain coefficients, for a free crystal, as calculated but too unsure to count: d₁₄ = 19.2, d₁₅ = −1.2, d₃₁ = −1.4 and d₃₆ = 2.5 pC/N.", "The longitudinal e is largest in size along (x, y, z) = (0.55, 0.61, 0.58), at +0.28 C/m². Of that, −0.67 comes from the electrons with the atoms held, and +0.95 from the atoms' shifts.", "A plate's most nearly longitudinal thickness vibration has a coupling k² of up to 1.0%, with the plate's normal along (x, y, z) = (0.53, 0.60, 0.61). Along it, the static permittivity with the cell held is 9.8, and the stiffness against stretching is 84 GPa. A shear thickness vibration's k² is too unsure to count as a result, since a small error in the forces would change it by more than a quarter.", "In a film that its substrate holds in the plane, the transverse coefficient e₃₁,f, which is the charge on its faces for a stretch in the plane, is up to 0.39 C/m² in size, with the film's normal along (x, y, z) = (0.47, 0.63, 0.62). The harvesting figure e₃₁,f²/ε is up to 1.7 GPa, with the normal along (x, y, z) = (0.47, 0.62, 0.63), where the film's relative permittivity is 9.9.", "The strain coefficients d are too unsure to count one by one, since together they would change by more than a quarter with C₁₁, C₂₂, … C₆₆ each 1 GPa stiffer and the vibrations stiffer by their likely error. Most of that change comes from the vibrations, the lowest of which is at 22 cm⁻¹. So stiffened, the largest longitudinal d would be 5.9 pC/N and the largest shear coefficient would be 14.2 pC/N. A plate's largest voltage coefficient g is less sensitive, and is 87.1 mV m/N in size, with the field along (x, y, z) = (0.53, 0.60, 0.59). The crystal isn't polar, so an equal pressure on all sides gives no polarisation.", "Those oversensitive figures came out as follows: the shear k² 6.8%, the largest longitudinal d 7.9 pC/N and the largest shear coefficient 19.3 pC/N."]}, "run_times": {"this_property": ["r²SCAN DFPT Γ-point phonons, permittivity and Born charges with their ground state (8 atoms, 128 k-points, 192-point k-mesh for the field's response in a reduced basis): 6.8 min on 16 vCPUs (AMD EPYC).", "r²SCAN single point with Berry-phase polarisation, 3 runs (8 atoms, 6×6×6 k-mesh): 70 s to 2.2 min each on 4 vCPUs (Intel Xeon), summing to 5.1 min.", "r²SCAN single point with Berry-phase polarisation, 2 runs (8 atoms, 6×6×6 k-mesh): 42 to 47 s each on 16 vCPUs (Intel Xeon).", "Together these used 2.6 vCPU-hours."]}}